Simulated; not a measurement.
{"formula": "Mg14CoMnO16", "space_group": "Pmmm", "property": "Bader charges", "method": {"name": "r²SCAN+U (U = 2.3 eV on Co and 1.7 eV on Mn), with Bader's analysis of the density", "program": "our DFT code", "known_error": "In our tests on over 100 crystals, our DFT code's and VASP's mean charges of an element differed by 0.01 e in the median, and by about 0.3 e at most, in perchlorates, where our DFT code's match a calculation with all the electrons."}, "notes": ["Sites are numbered by element in the order of the structure's list, and are given only where an element's atoms differ by 0.05 e or more.", "A Bader charge is not an oxidation state: in a salt it's usually smaller, and in an alloy it also counts how the atoms share the space.", "Our own script averages the atoms' charges, and gives any maximum of the density on a bond between two like atoms of a non-metal or metalloid to those atoms.", "The remaining notes are on the crystal's structure and ground state.", "In our tests on oxides, the gap in r²SCAN with a U missed measured ones by 0.5 eV on average, and was about as often too wide as too narrow.", "r²SCAN+U can choose the wrong magnetic order, or give one to a crystal that really has none."], "caution": "The crystal's structure or ground state is in some doubt; see the notes after the results.", "values": {"mean_charges_e": {"Mg": 1.74, "Co": 1.31, "Mn": 1.47, "O": -1.7}, "charges_of_unlike_sites_e": {"O1": -1.74, "O2": -1.74, "O3": -1.61, "O4": -1.65, "O5": -1.68, "O6": -1.7, "O7": -1.74, "O8": -1.63, "O9": -1.74}, "mean_basin_volumes_Å3": {"Mg": 4.5, "Co": 8.8, "Mn": 8.9, "O": 13.8}}, "structure": {"cell": {"a": 4.226, "b": 8.458, "c": 8.45}, "sites": [["Mg", "1a", 0, 0, 0], ["Mg", "1c", 0, 0, 0.5], ["Mg", "2o", 0.5, 0.2501, 0], ["Mg", "2p", 0.5, 0.248, 0.5], ["Mg", "2s", 0.5, 0, 0.2496], ["Mg", "2t", 0.5, 0.5, 0.2477], ["Mg", "4u", 0, 0.2489, 0.2486], ["Co", "1e", 0, 0.5, 0], ["Mn", "1g", 0, 0.5, 0.5], ["O", "1b", 0.5, 0, 0], ["O", "1d", 0.5, 0, 0.5], ["O", "1f", 0.5, 0.5, 0], ["O", "1h", 0.5, 0.5, 0.5], ["O", "2m", 0, 0.2454, 0], ["O", "2n", 0, 0.2427, 0.5], ["O", "2q", 0, 0, 0.2493], ["O", "2r", 0, 0.5, 0.2456], ["O", "4v", 0.5, 0.2509, 0.25]], "relaxed_in": "r²SCAN+U (U = 2.3 eV on Co and 1.7 eV on Mn)", "starting_structure": "a calculated one from the Materials Project"}, "ground_state": {"method": "r²SCAN+U", "program": "our DFT code", "energy_above_hull_meV_per_atom": 8, "magnetic_order": "antiferromagnetic"}, "notes_on_the_results": {"notes": ["The remaining notes are on the crystal's structure and ground state.", "The lowest calculated mixture of competing phases rests on the fitted energy of Co, with which that metal's compounds are usually off by 0.1 eV for each of its atoms, and seldom by over 0.3. Alloys and other metal-rich compounds of Co are left out in r²SCAN+U, and one of them might lower the mixture."]}, "run_times": {"this_property": ["Our DFT code, r²SCAN+U single point with Bader charges (64 atoms, 90 k-points, spin-polarised): 4.5 min on 16 vCPUs (AMD EPYC)."]}}